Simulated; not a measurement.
{"formula": "CdBeS2", "space_group": "Pmc2_1", "property": "dielectric response", "method": {"name": "r²SCAN perturbation theory, at 0 K", "program": "dft", "known_error": "In our tests against measurements, in r²SCAN, electronic permittivities of main-group and closed-shell compounds were typically 4% too high (65 crystals), and static ones under 20 were 4% off (85, mostly measured at room temperature)."}, "notes": ["The indices and the reflectance, at normal incidence, hold well below the gap and above the vibrations, and the polarisability is by Clausius and Mossotti's relation. A single permittivity is a mean over directions, and the single index and the reflectance follow from the mean electronic permittivity. The principal indices are listed lowest first, and the birefringence is their spread.", "Tensors have x along a and y in the plane of a and b, and a Born tensor is that of the atom at its site's listed position, with a row for each direction of the field. An element's sites are numbered in the structure's order.", "The listed frequencies are harmonic, at Γ and transverse, with each degenerate set given once. Stability away from Γ wasn't calculated.", "The static permittivity is for a cell that keeps its shape, so it leaves out any part from a piezoelectric strain.", "The remaining notes are on the crystal's structure and ground state.", "The gap in r²SCAN is typically 20 to 30% too narrow, by our tests."], "caution": "Some of these results are doubtful; see the notes after them.", "values": {"static_permittivity": 8.77, "electronic_permittivity": 5.31, "ionic_permittivity": 3.46, "refractive_index": 2.3, "principal_refractive_indices": [2.253, 2.323, 2.338], "birefringence": 0.085, "reflectance_below_the_gap": 0.156, "electronic_polarisability_Å3_per_formula_unit": 10.8, "static_permittivity_tensor": [[9.02, 0, 0], [0, 8.37, 0], [0, 0, 8.91]], "electronic_permittivity_tensor": [[5.08, 0, 0], [0, 5.46, 0], [0, 0, 5.4]], "born_charges_e": [{"site": "Cd", "mean": 2.11, "tensor": [[1.9, 0, 0], [0, 2.22, -0.12], [0, 0.05, 2.22]]}, {"site": "Be", "mean": 1.82, "tensor": [[1.91, 0, 0], [0, 1.67, -0.13], [0, 0.09, 1.87]]}, {"site": "S1", "mean": -1.95, "tensor": [[-2.12, 0, 0], [0, -1.88, -0.12], [0, -0.06, -1.84]]}, {"site": "S2", "mean": -1.98, "tensor": [[-1.69, 0, 0], [0, -2.0, -0.2], [0, -0.23, -2.25]]}], "infrared_active_frequencies_cm-1": [67, 92, 114, 159, 195, 253, 265, 279, 294, 313, 327, 344, 398, 505, 512, 519, 570], "permittivity_that_each_adds": [0.03, 0.0, 0.35, 0.49, 0.55, 0.04, 0.18, 0.06, 0.08, 0.02, 0.09, 0.03, 0.79, 0.09, 0.08, 0.35, 0.22], "other_optical_frequencies_cm-1": [54, 133, 254, 406], "highest_polar_longitudinal_frequency_cm-1": 610}, "structure": {"cell": {"a": 3.695, "b": 6.698, "c": 6.224}, "sites": [["Cd", "2a", 0, 0.1755, 0], ["Be", "2b", 0.5, 0.3453, 0.4942], ["S", "2a", 0, 0.193, 0.4058], ["S", "2b", 0.5, 0.3787, 0.8335]], "relaxed_in": "r²SCAN", "starting_structure": "a calculated one from the Alexandria database"}, "ground_state": {"method": "r²SCAN", "program": "dft", "energy_above_hull_meV_per_atom": 63, "magnetic_order": "none"}, "notes_on_the_results": {"notes": ["The k-mesh may be coarse for the vibrations. It wasn't refined further, since a small error in their forces would change the static permittivity by under 4%.", "Of the 3.46 that the ions add to the mean permittivity, 0.79 comes from the vibration at 398 cm⁻¹ (kinetic energy 79% Be and 21% S), 0.55 from that at 195 cm⁻¹ (58% S and 34% Cd) and 0.49 from that at 159 cm⁻¹ (56% S, 30% Cd and 14% Be). The lowest vibration that adds 0.1 or more is at 114 cm⁻¹ (55% S, 30% Cd and 16% Be), and adds 0.35. The polar vibrations' mean frequency, weighted by what each adds and taken over inverse squares, is 215 cm⁻¹. That leaves out those under 114 cm⁻¹, which together add only 0.03.", "The lowest optical vibration's kinetic energy is 87% Cd and 13% S, and the highest one's 90% Be and 10% S."]}, "run_times": {"this_property": ["r²SCAN DFPT Γ-point phonons, permittivity and Born charges with their ground state (8 atoms, 90 k-points, further k-points of its own for the field's response): 23 s on 16 vCPUs (Intel Xeon)."]}}